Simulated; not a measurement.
{"formula": "Zr2Fe", "space_group": "I4/mcm", "property": "phonon spectrum", "method": {"name": "harmonic phonons by finite displacements in r²SCAN", "program": "The DFT code for the forces and phonopy 4.13 for the interpolation, with our own scripts for the force constants and sums", "known_error": "In our tests on crystals that r²SCAN makes magnetic metals, the highest optical frequency at Γ, without any longitudinal shift, was typically 4% from the measured one and at worst 19% (12 crystals), but it gave a stable ferromagnet (hcp Co) a large imaginary mode in two programs."}, "notes": ["The force constants are from frozen waves at 8 distinct wavevectors, on a superlattice that is at least 13 Å across.", "The electrons are smeared by 0.15 eV, which weakens any anomaly that comes from the Fermi surface.", "The sums over the modes are given whether or not the crystal survives to each temperature, and leave out anharmonicity, thermal expansion, the electrons' part and the spins' part.", "The k-points can move a metal's low modes far: in our tests a denser mesh raised one by half in one metal, and made a large imaginary one real in another.", "An instability that the Fermi surface causes between the calculated wavevectors could be missed, as could a weak one to a uniform strain.", "The Debye temperature is that of a Debye spectrum with the same mean frequency, and can lie far from the usual one, which rests on the sound waves.", "The dispersion's lines are in the reciprocal axes of the conventional cell, and run from Γ up to the wave that doubles the primitive cell. A point with * is interpolated, which is least sure for the lowest branches, and can make a real mode imaginary.", "Wavevectors q are in the reciprocal axes of the conventional cell. After ≡ comes the shortest equivalent one.", "The remaining notes are on the crystal's structure and ground state.", "r²SCAN puts the magnetic metals Cr, Fe and Co too low in energy beside many of their compounds, so one that has been made can seem unstable, most of all where that element is among its competing phases.", "r²SCAN can give a metal moments that are too large, or that the real one lacks, and can choose the wrong order."], "caution": "The crystal's structure or ground state is in some doubt; see the notes after the results.", "values": {"has_imaginary_modes": false, "highest_frequency_cm-1": 203, "optical_frequencies_at_gamma_cm-1": [101, 101, 116, 137, 141, 145, 149, 149, 169, 172, 181, 197, 197, 203, 203], "frequencies_at_zone_boundary_cm-1": {"q = (1/2, 1/2, 0)": [58, 63, 64, 77, 116, 122, 127, 136, 139, 140, 151, 164, 166, 172, 172, 192, 198, 203], "q = (0, 0, 1) ≡ (1, 0, 0)": [77, 94, 94, 97, 97, 115, 120, 123, 123, 130, 145, 147, 162, 181, 185, 185, 193, 193], "q = (1/2, 0, 1/2)": [79, 79, 91, 91, 110, 110, 121, 121, 135, 135, 158, 158, 162, 162, 193, 193, 197, 197]}, "dispersion_cm-1": {"(ζ, 0, 0)": {"ζ = 0": [0, 0, 0, 101, 101, 116, 137, 141, 145, 149, 149, 169, 172, 181, 197, 197, 203, 203], "ζ = 1/4*": [22, 25, 54, 99, 104, 115, 130, 138, 139, 151, 157, 164, 169, 179, 193, 197, 200, 201], "ζ = 1/2*": [44, 52, 91, 102, 108, 116, 117, 126, 129, 152, 152, 162, 169, 173, 184, 194, 195, 196], "ζ = 3/4*": [66, 77, 91, 103, 108, 113, 119, 123, 127, 135, 150, 151, 166, 178, 182, 189, 192, 193], "ζ = 1": [77, 94, 94, 97, 97, 115, 120, 123, 123, 130, 145, 147, 162, 181, 185, 185, 193, 193]}, "(ζ, ζ, 0)": {"ζ = 0": [0, 0, 0, 101, 101, 116, 137, 141, 145, 149, 149, 169, 172, 181, 197, 197, 203, 203], "ζ = 1/8*": [12, 15, 41, 99, 104, 116, 132, 139, 143, 152, 153, 167, 170, 180, 194, 198, 201, 202], "ζ = 1/4*": [27, 30, 78, 91, 112, 116, 116, 135, 142, 157, 158, 160, 165, 177, 186, 197, 200, 200], "ζ = 3/8*": [43, 48, 77, 95, 108, 116, 124, 130, 140, 150, 157, 162, 163, 173, 177, 193, 199, 202], "ζ = 1/2": [58, 63, 64, 77, 116, 122, 127, 136, 139, 140, 151, 164, 166, 172, 172, 192, 198, 203]}, "(0, 0, ζ)": {"ζ = 0": [0, 0, 0, 101, 101, 116, 137, 141, 145, 149, 149, 169, 172, 181, 197, 197, 203, 203], "ζ = 1/4*": [28, 28, 67, 103, 103, 112, 131, 137, 145, 145, 153, 165, 173, 176, 194, 194, 203, 203], "ζ = 1/2*": [67, 67, 109, 109, 110, 117, 122, 127, 130, 130, 136, 158, 164, 170, 186, 186, 203, 203], "ζ = 3/4*": [100, 100, 100, 107, 107, 113, 113, 118, 119, 127, 134, 141, 160, 180, 180, 180, 199, 199], "ζ = 1": [77, 94, 94, 97, 97, 115, 120, 123, 123, 130, 145, 147, 162, 181, 185, 185, 193, 193]}}, "density_of_states": {"bin_width_cm-1": 20, "percent_of_modes": [0, 1, 3, 5, 9, 18, 15, 14, 12, 20, 2]}, "mean_frequency_cm-1": 137, "mean_frequency_by_element_cm-1": {"Zr": 126, "Fe": 159}, "debye_temperature_of_the_mean_frequency_K": 264, "widest_gap_cm-1": 0, "zero_point_energy_meV_per_atom": 25.6, "vibrational_free_energy_meV_per_atom": {"50 K": 25, "100 K": 20, "200 K": -2, "298 K": -35, "600 K": -181, "1000 K": -435}, "vibrational_entropy_J_per_K_mol_atoms": {"50 K": 4.1, "100 K": 13.5, "200 K": 27.9, "298 K": 37.3, "600 K": 54.4, "1000 K": 67.0}, "isochoric_heat_capacity_J_per_K_mol_atoms": {"50 K": 8.7, "100 K": 18.0, "200 K": 22.9, "298 K": 24.0, "600 K": 24.7, "1000 K": 24.9}, "isochoric_specific_heat_at_298_K_J_per_g_K": 0.302, "mean_on_site_force_constant_N_per_m": {"Zr": 94, "Fe": 90}, "rms_displacement_along_one_axis_at_298_K_Å": {"Zr": 0.097, "Fe": 0.102}, "rms_displacement_along_one_axis_at_0_K_Å": {"Zr": 0.041, "Fe": 0.047}, "rms_displacement_by_axis_at_298_K_Å": {"Zr": {"c": 0.094, "perpendicular to c": 0.099}, "Fe": {"c": 0.109, "perpendicular to c": 0.098}}}, "measured": ["Measured: Debye temperature 261 K (polycrystal, calorimetric, relaxation calorimetry)."], "structure": {"cell": {"a": 6.626, "c": 5.197}, "sites": [["Zr", "8h", 0.1642, 0.6642, 0], ["Fe", "4a", 0, 0, 0.25]], "relaxed_in": "r²SCAN", "starting_structure": "a measured one from the Crystallography Open Database"}, "ground_state": {"method": "r²SCAN", "program": "dft", "energy_above_hull_meV_per_atom": 112, "magnetic_order": "ferromagnetic"}, "notes_on_the_results": {"notes": ["The zone's boundary is listed only where a wave doubles the cell. The softest mode there has 57% of its kinetic energy on Zr and 43% on Fe, and moves the atoms mostly perpendicular to c. Fe moves furthest.", "The spectrum has no gap wider than 6 cm⁻¹.", "The forces are those of its calculated ferromagnetic order at 0 K.", "The remaining notes are on the crystal's structure and ground state.", "Its cell's c ends 7% shorter than in the measured structure from which it began, which is beyond the usual error."]}, "run_times": {"this_property": ["r²SCAN single point (6 atoms, 768 k-points, spin-polarised): 28 s on 4 vCPUs (AMD EPYC).", "r²SCAN single point, 28 runs (spin-polarised): from 51 s (6 atoms, 768 k-points) to 7.5 min (36 atoms, 128 k-points) on 16 vCPUs (AMD EPYC), summing to 89 min.", "phonopy, phonon spectrum and thermal properties from given force constants (6 atoms): 1 s on 4 vCPUs (AMD EPYC).", "phonopy, phonon density of states from given force constants (6 atoms): 1 s on 4 vCPUs (AMD EPYC).", "phonopy, phonon dispersion from given force constants (6 atoms): 2 s on 4 vCPUs (AMD EPYC).", "Together these used 24 vCPU-hours."]}}